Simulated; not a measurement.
{"formula": "GeAsTe3", "space_group": "P-31m", "property": "relaxed structure and formation energy", "method": {"name": "r²SCAN+rVV10", "program": "dft", "known_error": "On layered crystals in our tests, it missed measured formation enthalpies by 0.08 eV per atom and volumes by 1.9% on average. Its competing phases and elements may have used one too. Put on one zero, their energies agreed within 0.13 meV per atom in nine of ten, but about one magnetic run in fifty ended in another state."}, "notes": ["A learned potential took the relaxation's first steps, and DFT finished it. No distortion of lower symmetry was looked for, except any that an order of spins or orbitals brings, so the crystal may be unstable against one.", "The values with spin–orbit coupling rest on a further run, with no atom moved. All the others leave it out.", "The hull is built from a list of measured and predicted phases of these elements, in the same method. Most of those were relaxed by a learned potential and then loosely by DFT, which in a few left the potential's cell as it was.", "The formation energy is relative to diamond Ge, grey As and trigonal Te.", "Our list of phases has no other structure of this formula, so none was compared."], "caution": "Some of these results are doubtful; see the notes after them.", "structure": {"cell": {"a": 7.033, "c": 7.112}, "sites": [["Ge", "2e", 0, 0, 0.1668], ["As", "2c", "1/3", "2/3", 0], ["Te", "6k", 0.355, 0, 0.2624]], "relaxed_in": "r²SCAN+rVV10", "before_relaxation": {"source": "a guess, made by putting other elements into another crystal's structure, and relaxing or resizing it with learned potentials", "space_group": "P-31m", "cell": {"a": 6.997, "c": 7.446}, "sites": [["Ge", "2e", 0, 0, 0.1619], ["As", "2c", "1/3", "2/3", 0], ["Te", "6k", 0.3574, 0, 0.2545]]}}, "values": {"formation_energy_eV_per_atom": -0.016, "energy_above_hull_meV_per_atom": 15, "cohesive_energy_eV_per_atom": 2.94, "band_gap_eV": 0.42, "gap_is_direct": false, "least_direct_gap_eV": 0.55, "density_g_per_cm3": 5.78, "volume_Å3_per_atom": 30.46, "magnetic_order": "none", "formation_energy_with_spin_orbit_eV_per_atom": -0.014, "band_gap_with_spin_orbit_eV": 0.33, "least_direct_gap_with_spin_orbit_eV": 0.38, "dimensions_of_bonding": 2, "is_polar": false, "nearest_neighbours_Å": {"Ge–Ge": 2.37, "Ge–Te": 2.59, "As–Te": 2.94}, "neighbours": {"Ge": "1 Ge at 2.37 Å and 3 Te at 2.59 Å [GeTe₃, with angles of 113°]", "As": "6 Te at 2.94 Å", "Te": "1 Ge at 2.59 Å and 2 As at 2.94 Å"}, "lowest_mixture_of_other_formulas": [{"formula": "Te", "share_of_atoms": 0.5}, {"formula": "GeAs2", "space_group": "Pbam", "share_of_atoms": 0.3, "formation_energy_eV_per_atom": -0.059, "structure_is_from": "the Materials Project"}, {"formula": "GeTe", "space_group": "R-3m", "share_of_atoms": 0.2, "formation_energy_eV_per_atom": -0.069, "structure_is_from": "Alexandria"}], "energy_above_that_mixture_meV_per_atom": 15}, "notes_on_the_results": {"notes": ["With a gap as narrow as this crystal's, r²SCAN+rVV10 can put the wrong valley lowest, as it does in Ge.", "The strongest bonds, judged by their lengths, form layers, and the shortest contact between those is Te–Te at 3.95 Å.", "The relaxed crystal is itself among the listed phases, one built by analogy with a form of SnGeTe₃.", "No moments survive from a start with parallel spins.", "The band gap is indirect, from a point near k = (0.09, 0.09, 0.44) to A. At their nearest, the two edges' k-points lie 0.17 Å⁻¹ apart. The least direct gap lies at A. Here k is in the reciprocal axes of the conventional cell.", "In r²SCAN+rVV10, a gap as narrow as this crystal's is often half the real one, or less."]}, "run_times": {"relaxation_and_ground_state": ["The learned potential PET-MAD, first guess at the structure, which DFT may not use (10 atoms): 15 s on 4 vCPUs (AMD EPYC).", "r²SCAN+rVV10 single point, 2 runs (10 atoms, 4×4×4 k-mesh): 5 s and 16 s (spin-polarised) on 4 vCPUs (AMD EPYC).", "r²SCAN+rVV10 relaxation, 2 runs (10 atoms): 7 s (150 k-points, 2 steps) and 9 s (4×4×4 k-mesh, 7 steps) on 16 vCPUs (AMD EPYC).", "r²SCAN+rVV10 single point with band energies (10 atoms, 81 k-points, bands at 66 k-points): 8 s on 16 vCPUs (AMD EPYC).", "r²SCAN+rVV10 single point with band energies, 4 runs (10 atoms, 81 k-points): from 9 s (bands at 14 k-points) to 14 s (bands at 27 k-points) on 4 vCPUs (AMD EPYC), summing to 44 s.", "r²SCAN+rVV10+SOC single point with band energies (10 atoms, 4×4×4 k-mesh, bands at 10 k-points): 10 s on 16 vCPUs (AMD EPYC).", "Together these used 14 vCPU-minutes."]}}